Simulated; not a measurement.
{"formula": "Sr3Zn2Si4", "space_group": "C2/m", "property": "optical response and colour of a metal", "method": {"name": "r²SCAN", "program": "dft", "known_error": "In our tests on 21 metals, its reflectance near 633 nm missed the measured one by 4 percentage points in the median, but by 19 to 28 in copper, TiN and AuAl₂, and in an earlier test by 38 in VN."}, "notes": ["The spectrum is that of independent particles, without local fields or spin–orbit coupling. The free electrons' damping isn't calculated, but taken as 0.1 eV. The transitions between bands are smeared by 0.1 eV, and their lifetimes, which would smooth peaks and dips, are left out.", "A reflectance is a flat surface's at normal incidence, and the colour is that of its mirror reflection in daylight. They and ε are means over polarisations. The film is free-standing and has that mean ε, and the sunlight is AM1.5G. The sphere is far smaller than the wavelength, and a value for a range is a mean over photon energy.", "The lowest plasmon is taken as the first energy at which ε₁ rises through zero with an ε₂ under 2, or under 5 if that zero is sharp. The strongest peak of energy loss can lie far higher. Over 8 eV ε₁ often grazes zero, so the plasmon can be many eV wide, and another zero could have counted. Its energy hasn't been tested against measurement."], "values": {"unscreened_plasma_energy_of_free_electrons_eV": 2.38, "least_unscreened_plasma_energy_over_polarisations_eV": 1.14, "polarisation_of_plasmon_and_onset": "in the direction in which the crystal conducts best", "lowest_plasmon_eV": 12.6, "interband_onset_eV": null, "reflectance_percent": {"450 nm": 40, "550 nm": 41, "633 nm": 38, "650 nm": 38}, "permittivity_at_633_nm": {"ε1": 11, "ε2": 12}, "interband_ε2": {"0.5 eV": 15, "0.75 eV": 15, "1 eV": 17, "1.25 eV": 11, "1.5 eV": 8.9, "2 eV": 12, "3 eV": 13, "5 eV": 6.9}, "colour_CIELAB": {"L*": 70, "a*": -3, "b*": 0, "C*": 3}, "sunlight_absorbed_by_an_opaque_piece_percent": 59, "daylight_through_a_10_nm_film_percent": 31, "width_of_hyperbolic_range_eV": 0.11, "absorption_of_a_small_sphere_in_water_um2_per_um3": {"400 to 700 nm": 12, "700 to 1350 nm": 6.9}, "mean_interband_ε2_from_800_to_2500_nm": 14}, "structure": {"cell": {"a": 11.753, "b": 4.204, "c": 8.55, "beta": 94.7}, "sites": [["Sr", "2a", 0, 0, 0], ["Sr", "4i", 0.3373, 0, 0.3307], ["Zn", "4i", 0.3879, 0, 0.7167], ["Si", "4i", 0.0579, 0, 0.3902], ["Si", "4i", 0.281, 0, 0.9447]], "relaxed_in": "r²SCAN", "starting_structure": "a calculated one from the Alexandria database"}, "ground_state": {"method": "r²SCAN", "program": "dft", "energy_above_hull_meV_per_atom": 0, "magnetic_order": "none"}, "notes_on_the_results": {"notes": ["The free electrons' plasma energy is 2.38 eV (3.3 along b, 2.3 at 19° from a and 1.1 at 23° from c). The plasmon is given for light polarised in the direction in which the crystal conducts best. That polarisation's ε₁ first rises through zero at 0.73 eV, but with an ε₂ of 20 that is too damped to count as a plasmon. The lowest zero that is sharp, or has little loss, is the plasmon at 12.60 eV.", "Up to 8 eV, the mean ε₂ of the transitions between bands has local peaks of 19 at 0.9 eV, 15 at 2.4 eV and 15 at 3.2 eV. For light polarised in the direction in which the crystal conducts best, the ε₂ of the transitions between bands is already over 1 at 0.3 eV, the lowest energy that is looked at, so no onset is given. A clear window, in which it stays under 1 just above the plasmon, is looked for only where the plasmon lies under 5 eV.", "At 633 nm, by axis, ε is 6.7 + 6.3i at 36° from a, 9.8 + 13i along b and 17 + 15i at 31° from c. Depending on the polarisation, the reflectance runs from 29 to 45%, a contrast of 17 points by the unrounded values.", "Between 0.5 and 5 eV, a small sphere of it in water absorbs with its most prominent peak at 1.24 eV, where its cross-section for each volume is 8.4 μm² per μm³ and ε is 2.2 + 8.1i for the polarisation that absorbs most. By 5 eV that cross-section has risen further, to 66. The sphere's plasmon needs ε₁ near −3.5 and a small ε₂.", "From 0.3 eV, the lowest energy that is looked at, to 0.41 eV the crystal is hyperbolic: ε₁ is negative for one polarisation and positive for another, and in both larger in size than ε₂. The loss matters least at 0.30 eV, where ε is −74 + 58i along b and 11 + 8.2i at 21° from c. Its upper end is set by the negative ε₁, and just beyond it ε is −33 + 33i along b."]}, "run_times": {"this_property": ["r²SCAN single point with independent-particle optics (9 atoms, 300 k-points, 75 empty bands, k·p interpolation between the k-points): 36 min on 4 vCPUs (AMD EPYC)."]}}